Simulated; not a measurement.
{"formula": "BaZr(BO3)2", "space_group": "R-3c", "property": "orbital make-up of the electronic states", "method": {"name": "r²SCAN, with Löwdin's projections of the states", "program": "our DFT code", "known_error": "In our tests on 61 crystals, our DFT code and VASP agreed within 0.05 eV on a centre and 1 point on a share nine times in ten, but another choice of orbitals often changes a share by 10 to 60% of itself, and typically moves a centre by 0.1 eV, or by 0.3 for an early metal's d and 0.7 for a metal's p."}, "notes": ["Our DFT code projects the states on free atoms' orbitals, made orthogonal by Löwdin's method, and our own script averages over energy, so counts and shares are approximate.", "A shell's centre is the mean energy of the middle 80% of its filled states, over all its element's atoms, and its marks are the means around their 10% and 90% points. Its count includes its share of the bonds, so a formally empty shell has one too.", "What a shell has below the lowest energy that is counted, as in the 2s bands of N, O and F, is left out, so its count can be short.", "Energies are from the valence-band top, and states are counted down to −12 eV, or −17 for Ba 5p. A shell may have gaps between its marks, so its centre is a mean and needn't be a level. Weight in a distant band can pull a mark far out, and the centre too.", "The shares of the highest filled and the lowest empty state are means over any states that are degenerate with them. Those within 0.3 eV can differ, since a flatter band nearby can outweigh that state.", "The rest of the states lies in shells that aren't named, such as most elements' outer s, or in no orbital, as between the atoms. Most metals' empty p shells aren't projected on, so their neighbours' counts and shares take in part of that weight.", "The empty d shell of Ba is projected on for the shares, and not for the counts.", "The d shell of Ba is wide enough to take in part of the neighbours' states, so its weight in the filled states can be too high.", "These states are calculated without spin–orbit coupling, which would split Ba 5p.", "The remaining notes are on the crystal's structure and ground state.", "The gap in r²SCAN is typically 20 to 30% too narrow, by our tests."], "structure": {"cell": {"a": 5.173, "c": 34.043}, "sites": [["Ba", "6a", 0, 0, 0.25], ["Zr", "6b", 0, 0, 0], ["B", "12c", 0, 0, 0.1309], ["O", "36f", 0.0347, 0.459, 0.2968]], "relaxed_in": "r²SCAN", "starting_structure": "a measured one from the Crystallography Open Database"}, "values": {"filled_shells": {"Ba 5p": {"electrons_per_atom": 5.9, "centre_eV": -10.55, "lower_mark_eV": -10.6, "upper_mark_eV": -9.8}, "Zr 4d": {"electrons_per_atom": 1.8, "centre_eV": -3.7, "lower_mark_eV": -6.3, "upper_mark_eV": -1.5}, "B 2p": {"electrons_per_atom": 1.0, "centre_eV": -4.35, "lower_mark_eV": -5.5, "upper_mark_eV": -3.1}, "O 2p": {"electrons_per_atom": 5.0, "centre_eV": -2.68, "lower_mark_eV": -5.7, "upper_mark_eV": -0.7}}, "shares_within_0.3_eV_of_the_valence_band_top_percent": {"O 2p": 96, "Zr 4d": 1, "Ba 5d": 1, "the rest": 2}, "shares_within_0.3_eV_of_the_conduction_band_bottom_percent": {"Zr 4d": 78, "B 2p": 12, "O 2p": 5, "Ba 5d": 2, "the rest": 3}, "shares_of_the_highest_filled_state_percent": {"O 2p": 96, "Zr 4d": 2, "the rest": 2}, "shares_of_the_lowest_empty_state_percent": {"Zr 4d": 75, "B 2p": 18, "O 2p": 3, "the rest": 3}}, "ground_state": {"method": "r²SCAN", "program": "our DFT code", "energy_above_hull_meV_per_atom": 0, "magnetic_order": "none"}, "notes_on_the_results": {"notes": ["The highest energy at which Ba 5p holds most of the states is −10.50 eV, and the next band begins 3.85 eV above that."]}, "run_times": {"this_property": ["Our DFT code, r²SCAN single point with density of states, 2 runs (20 atoms, 6×6×6 k-mesh, 13×13×13 k-mesh for the density of states): 28 to 38 s each on 16 vCPUs.", "Of these, the runs added for the analysis of the shells used 10 vCPU-minutes.", "Of these, the runs added for the analysis of the band edges used 7.5 vCPU-minutes."]}}